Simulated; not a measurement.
{"formula": "Ca4Te2SeS", "space_group": "P2/m", "property": "band gap", "method": {"name": "HSE06, without phonons or spin–orbit coupling, but for the values that name the coupling", "program": "dft", "known_error": "In our tests on 150 semiconductors to which it gave 1 to 4 eV, HSE06 missed the measured gap by 0.3 eV on average, and was up to about 1 eV too narrow in ionic ones."}, "notes": ["The change that spin–orbit coupling makes to the gap is from HSE06 made self-consistent with it.", "In our tests on 16 gaps under 4 eV, HSE06 with the coupling was 0.2 eV narrower than measured on average, and it can be 1 eV narrower in an ionic crystal.", "Coordinates of k are in the reciprocal axes of the conventional cell."], "values": {"band_gap_eV": 2.21, "gap_type": "direct", "valence_top_at": "Γ", "conduction_bottom_at": "Γ", "least_direct_gap_eV": 2.21, "band_gap_with_spin_orbit_eV": 1.94, "least_direct_gap_with_spin_orbit_eV": 1.94}, "structure": {"cell": {"a": 7.418, "b": 4.283, "c": 7.459, "beta": 109.35}, "sites": [["Ca", "2m", 0.2477, 0, 0.7303], ["Ca", "2n", 0.2614, 0.5, 0.272], ["Te", "1a", 0, 0, 0], ["Te", "1e", 0.5, 0.5, 0], ["Se", "1f", 0, 0.5, 0.5], ["S", "1g", 0.5, 0, 0.5]], "relaxed_in": "r²SCAN+rVV10", "starting_structure": "a calculated one from the Alexandria database"}, "ground_state": {"method": "r²SCAN+rVV10", "program": "dft", "energy_above_hull_meV_per_atom": 40, "band_gap_eV": 1.76, "band_gap_with_spin_orbit_eV": 1.52, "magnetic_order": "none"}, "notes_on_the_results": {"notes": ["The conduction bands are as low at the zone-boundary point k = (0.5, 0.5, −0.5), to within 0.01 eV."]}, "run_times": {"this_property": ["HSE06 single point with band energies (8 atoms, 48 k-points, bands at 1 k-point): 18 s on 16 vCPUs (AMD EPYC).", "HSE06 single point (8 atoms, 16 k-points): 12 s on 16 vCPUs (AMD EPYC).", "HSE06+SOC single point (8 atoms, 16 k-points): 85 s on 16 vCPUs (AMD EPYC).", "Together these used 31 vCPU-minutes."]}}